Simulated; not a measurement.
{"formula": "InSe", "space_group": "P6_3/mmc", "property": "effective masses", "method": {"name": "r²SCAN+rVV10 without spin–orbit coupling or phonons, as the bare bands' conductivity masses, averaged over each edge's carriers at 300 K", "program": "The DFT code and BoltzTraP2 26.3.1", "known_error": "In our tests against HSE06 with spin–orbit coupling, r²SCAN's mean masses were 8% off for the electrons of 12 semiconductors and 13% off for the holes of nine, which were mostly too light."}, "notes": ["A carrier's mass is the harmonic mean over directions.", "The distance to the next band is the least at one k-point, among the states within 0.1 eV of the edge.", "Spin–orbit coupling on its heavy atoms can change the masses markedly."], "caution": "The crystal's structure or ground state is in some doubt; see the notes after the results.", "values": {"electron_mass_mₑ": 0.13, "electron_masses_by_direction_mₑ": {"in the ab plane": 0.15, "along c": 0.097}, "electron_density_of_states_mass_mₑ": 0.12, "effective_density_of_conduction_states_at_300_K_per_cm3": 1.1e+18, "conduction_bottom_at": "Γ", "distance_to_the_next_conduction_band_eV": 1.03, "hole_mass_mₑ": 0.32, "hole_masses_by_direction_mₑ": {"in the ab plane": 1.7, "along c": 0.12}, "hole_density_of_states_mass_mₑ": 0.71, "effective_density_of_valence_states_at_300_K_per_cm3": 1.5e+19, "valence_top_at": "Γ", "distance_to_the_next_valence_band_eV": 0.99}, "measured": ["Measured on InSe (phase not stated): electron mass 0.143 m_e.", "Measured on InSe (gamma polytype, rhombohedral, R3m): electron mass 0.138 m_e (in the basal plane, cyclotron mass measurement).", "Measured on InSe (γ, R3m): electron mass 0.081 m_e (along c, cyclotron resonance).", "Measured on InSe (layered, R3m): electron mass 0.124 m_e (single crystal, in the basal plane, 4 K, oscillatory magnetoabsorption with nonparabolicity fit).", "Measured on InSe (gamma-rhombohedral, R3m): electron mass 0.08 m_e (along c, quoted measured value from earlier work).", "Measured on InSe (γ, R3m): electron mass 0.141 m_e (in the basal plane, cyclotron resonance).", "Measured on InSe (layered, R3m): electron mass 0.081 m_e (along c, cyclotron resonance).", "Measured on InSe (hexagonal): hole mass 0.5 m_e (in the basal plane).", "Measured on InSe (γ, R3m): hole mass 0.17 m_e (along c, photoluminescence).", "Measured on InSe (γ, R3m): hole mass 0.73 m_e (in the basal plane, photoluminescence).", "Measured on InSe (gamma-rhombohedral, R3m): hole mass 0.17 m_e (along c, quoted measured value from earlier work)."], "structure": {"cell": {"a": 4.017, "c": 16.929}, "sites": [["In", "4f", "1/3", "2/3", 0.1677], ["Se", "4f", "1/3", "2/3", 0.5928]], "relaxed_in": "r²SCAN+rVV10", "starting_structure": "a calculated one from the Materials Project"}, "ground_state": {"method": "r²SCAN+rVV10", "program": "dft", "energy_above_hull_meV_per_atom": 0, "magnetic_order": "none"}, "notes_on_the_results": {"notes": ["The remaining notes are on the crystal's structure and ground state.", "At its size, the gap in r²SCAN+rVV10 is typically 20 to 40% too narrow, by our tests, and can be under half the real one."]}, "run_times": {"this_property": ["r²SCAN+rVV10 single point with band energies, 2 runs (8 atoms, 128 k-points): 22 s (bands at 62 k-points) and 24 s (bands at 28 k-points) on 4 vCPUs.", "r²SCAN+rVV10 single point with band energies, 4 runs (8 atoms, 128 k-points): from 5 s (bands at 80 k-points) to 12 s (bands at 320 k-points) on 16 vCPUs (AMD EPYC), summing to 36 s.", "BoltzTraP2, band interpolation and Boltzmann transport (8 atoms, 2 bands, 234 irreducible k-points): 16 s on 4 vCPUs (AMD EPYC).", "Together these used 14 vCPU-minutes."]}}